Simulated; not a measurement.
{"formula": "Ca2RuZn3", "space_group": "R-3m", "property": "Mössbauer parameters", "of": {"nucleus": "99Ru"}, "method": {"name": "r²SCAN", "program": "dft", "known_error": "In our tests its isomer shifts missed 11 measured ones by 0.06 mm/s on average, of a range of 1.9."}, "notes": ["The parameters are for atoms at rest. Velocities are for the γ ray of 89.4 keV. The coupling is eQVzz, for the excited level's tabulated quadrupole moment Q of +231 mb (Stone, IAEA, INDC(NDS)-0833, 2021).", "The isomer shift is against Ru metal, from the density at the nucleus by a straight line that is fitted to the measured shifts of 11 sites. Four of those are complex ions, which we calculated in salts of our own choice. We haven't compared this nucleus's calculated couplings with measured ones."], "values": {"sites": {"Ru": {"isomer_shift_mm_per_s": -0.36, "quadrupole_coupling_mm_per_s": -0.27, "Vzz_1e21_V_per_m2": -3.55, "asymmetry": 0, "Vzz_axis": "along c"}}}, "structure": {"cell": {"a": 5.437, "c": 13.059}, "sites": [["Ca", "6c", 0, 0, 0.3721], ["Ru", "3a", 0, 0, 0], ["Zn", "9d", 0.5, 0, 0.5]], "relaxed_in": "r²SCAN", "starting_structure": "a calculated one from the Alexandria database"}, "ground_state": {"method": "r²SCAN", "program": "dft", "energy_above_hull_meV_per_atom": 0, "magnetic_order": "none"}, "notes_on_the_results": {"notes": ["By Löwdin's projections, Ru's d orbitals hold 7.87 electrons, and dxy + dx²−y² − (dxz + dyz)/2 − dz² is +0.08, with z along the axis of Vzz. These counts move charge from anions to cations, so they compare only between sites with like neighbours, and to about 0.03 electron. A positive imbalance makes Vzz more positive, but uneven p orbitals, which aren't counted, often outweigh it."]}, "run_times": {"this_property": ["r²SCAN single point with electric field gradients (6 atoms, 15×15×15 k-mesh): 14 s on 16 vCPUs (AMD EPYC).", "r²SCAN single point with electric field gradients (6 atoms, 12×12×12 k-mesh): 28 s on 4 vCPUs (AMD EPYC).", "r²SCAN single point (6 atoms, 9×9×9 k-mesh): 18 s on 4 vCPUs (AMD EPYC).", "Together these used 6.8 vCPU-minutes."]}}